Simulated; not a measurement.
{"formula": "LuCr2Si2", "space_group": "I4/mmm", "property": "relaxed structure and formation energy", "method": {"name": "r²SCAN", "program": "dft", "known_error": "On magnetic metals in our tests, it missed measured formation enthalpies by 0.08 eV per atom and volumes by 2% on average. Its competing phases and elements may have used one too. Put on one zero, their energies agreed within 0.13 meV per atom in nine of ten, but about one magnetic run in fifty ended in another state."}, "notes": ["A learned potential took the relaxation's first steps, and DFT finished it. No distortion of lower symmetry was looked for, except any that an order of spins or orbitals brings, so the crystal may be unstable against one.", "The hull is built from a list of measured and predicted phases of these elements, in the same method. Most of those were relaxed by a learned potential and then loosely by DFT, which in a few left the potential's cell as it was.", "In our tests the cohesive energies of 22 transition metals missed by 0.4 eV per atom on average, and a compound carries its elements' errors in proportion.", "The states at the Fermi level are averaged over about 0.1 eV.", "Our list of phases has no other structure of this formula, so none was compared.", "r²SCAN puts the magnetic metals Cr, Fe and Co too low in energy beside many of their compounds, so one that has been made can seem unstable, most of all where that element is among its competing phases. In our tests, the formation energies of CoSb, Co₂P, Zr₂Co, HfCo₂, FeGe, FeSi and Cr₃Si lay about 0.1 to 0.2 eV per atom above measured ones, but those of Pt's alloys with Cr or Fe (CrPt₃, FePt, FePt₃ and Fe₃Pt) lay about as far below.", "r²SCAN can give a metal moments that are too large, or that the real one lacks, and can choose the wrong order.", "r²SCAN's large moments on Cr made several metals' volumes over 5% too large in our tests."], "structure": {"cell": {"a": 3.907, "c": 10.648}, "sites": [["Lu", "2a", 0, 0, 0], ["Cr", "4d", 0, 0.5, 0.25], ["Si", "4e", 0, 0, 0.3899]], "relaxed_in": "r²SCAN", "before_relaxation": {"source": "a calculated one from the Materials Project", "space_group": "I4/mmm", "cell": {"a": 3.809, "c": 10.61}, "sites": [["Lu", "2a", 0, 0, 0], ["Cr", "4d", 0, 0.5, 0.25], ["Si", "4e", 0, 0, 0.3865]]}}, "values": {"formation_energy_eV_per_atom": -0.524, "energy_above_hull_meV_per_atom": 0, "cohesive_energy_eV_per_atom": 4.65, "band_gap_eV": 0.0, "states_at_fermi_level_per_eV_per_atom": 0.43, "unenhanced_sommerfeld_coefficient_mJ_per_K2_per_mol_of_atoms": 1.0, "density_g_per_cm3": 6.85, "volume_Å3_per_atom": 16.25, "magnetic_order": "antiferromagnetic", "kind_of_order_is_decided_in_this_method": true, "net_moment_μB_per_formula_unit": 0.0, "dimensions_of_bonding": 3, "is_polar": false, "nearest_neighbours_Å": {"Si–Si": 2.34, "Cr–Si": 2.46, "Lu–Si": 3.0}, "neighbours": {"Lu": "8 Si at 3.00 Å and 8 Cr at 3.30 Å", "Cr": "4 Si at 2.46 Å, 4 Cr at 2.76 Å and 4 Lu at 3.30 Å", "Si": "1 Si at 2.34 Å, 4 Cr at 2.46 Å and 4 Lu at 3.00 Å"}, "shortest_distances_of_other_pairs_Å": {"Lu–Lu": 3.91}, "lowest_mixture_of_other_formulas": [{"formula": "Cr5Si3", "space_group": "P6_3/mcm", "share_of_atoms": 0.4, "formation_energy_eV_per_atom": -0.216, "structure_is_by_analogy": true}, {"formula": "LuSi", "space_group": "Cmcm", "share_of_atoms": 0.4, "formation_energy_eV_per_atom": -0.848, "structure_is_from": "the Materials Project"}, {"formula": "Cr3Si", "space_group": "Pm-3n", "share_of_atoms": 0.2, "formation_energy_eV_per_atom": -0.161, "structure_is_from": "the Materials Project"}], "energy_above_that_mixture_meV_per_atom": -67}, "notes_on_the_results": {"notes": ["The formation energy is relative to hcp Lu (ferromagnetic in r²SCAN, unlike the real metal; the moments lower it by about 25 meV per atom), antiferromagnetic bcc Cr and diamond Si.", "The Cr₅Si₃ in the mixture lies 29 meV per atom below a measured form, which is in space group I4/mcm (COD 1527284).", "The relaxed crystal is itself among the listed phases, one from the Materials Project, and the Materials Project or the COD lists a sample in its space group."]}, "run_times": {"relaxation_and_ground_state": ["r²SCAN single point, 11 runs: from 6 s (5 atoms, 512 k-points, light settings) to 16 s (5 atoms, 1,125 k-points, spin-polarised) on 4 vCPUs (AMD EPYC), summing to 2.2 min.", "r²SCAN single point, 2 runs (10 atoms, 288 k-points, spin-polarised, light settings): 9 to 10 s each on 16 vCPUs (AMD EPYC).", "r²SCAN relaxation, 2 runs (5 atoms, 512 k-points, spin-polarised): 19 s (6 steps) and 26 s (9 steps) on 4 vCPUs (AMD EPYC).", "r²SCAN relaxation, 2 runs (spin-polarised): 11 s (5 atoms, 1,125 k-points, 5 steps) and 12 s (10 atoms, 240 k-points, 7 steps) on 16 vCPUs (AMD EPYC).", "r²SCAN single point with band energies (5 atoms, 1,125 k-points, bands at 284 k-points, spin-polarised): 19 s on 16 vCPUs (AMD EPYC).", "Together these used 28 vCPU-minutes."]}}